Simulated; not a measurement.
{"reaction": "SiMe3(OMe) + HF → SiMe3F + MeOH", "what": "Exchange of OMe in methoxytrimethylsilane with HF, in the gas", "ligands": {"Me": "methyl", "OMe": "methoxo"}, "about": "Each species is calculated as one uncharged molecule in vacuum, in its lowest form found, whatever its form in a real solid, liquid or vapour. Molecules are chosen to fill series, and some have never been made.", "series": ["Exchange of X in SiMe3X with HF, in the gas", "Exchange of OMe in SiMe3(OMe) with a co-reactant, in the gas"], "method": {"program": "The DFT code, in Gaussian basis sets, with all electrons and scalar relativity (X2C).", "structures": "Shapes, conformers and spins were searched with the learned potential OrbMol-v2. The lowest few of each spin were then relaxed in PBE0-D3(BJ), which also gave the harmonic vibrations. That used x2c-TZVPPall on C and H, and the energies' basis on other atoms.", "energies": "Single points on those structures, each with a search for lower electronic states, in x2c-TZVPPall (quadruple zeta from K on) with added diffuse functions, and with no counterpoise correction. Open shells are unrestricted, and so is a singlet where that lowers it. Each species has the spin that is lowest in ωB97M-V, which is the main method. ωB97M(2) is a double hybrid.", "CCSD(T)": "On restricted Hartree–Fock orbitals, in x2c-TZVPPall, plus MP2's change on going to x2c-QZVPPall with added diffuse functions. Hf to Hg instead have cc-pwCVTZ-PP and cc-pwCVQZ-PP, with core potentials. The valence is correlated, with any shells just under it, and the rest is frozen. It isn't extrapolated to a complete basis.", "thermal_terms": "An ideal gas at 1 bar, of rigid rotors with PBE0-D3(BJ)'s unscaled harmonic vibrations. The entropy of modes under about 100 cm⁻¹ is damped by Grimme's formula. Only one conformer counts, so entropies and free energies of floppy molecules are rough. All the methods share these terms, and the spin–orbit shift.", "charges_and_bond_orders": "Intrinsic charges and spin populations come from the DFT code's own form of intrinsic atomic orbitals, and bond orders are Wiberg–Mayer indices in similar orbitals.", "spin_orbit_coupling": "Only degenerate radicals' first-order lowering is counted, from their PBE0 orbitals, or for a free atom from the DFT code's built-in PBE atom."}, "check_against_measurements": "This reaction counts as unchecked, as the check had too few cases like it. On 30 measured exchange enthalpies (nearly all the mean, per ligand, of replacing all of a centre's halides, methyls or hydrides with HF or water), ωB97M-V is off by a mean of 5 kJ/mol (11%), and passes the marks that were set beforehand.", "check_of_the_search": "Of 139 random reactions that were searched again, with 2.5 times the effort and other random starts, 0 of 263 species and 2 of 32 saddles came out over 4 kJ/mol lower. The largest fall in a barrier was 41 kJ/mol (13%). The reaction enthalpies moved by a mean of 0.1 kJ/mol (0.04%). That leaves out 1 whose repeat hadn't ended.", "products_less_reactants": {"enthalpy_at_298_K_kJ_per_mol": {"ωB97M-V": -45.9, "PBE0-D3(BJ)": -44.4, "r²SCAN-D4": -48.6, "ωB97M(2)": -44.9, "CCSD(T)": -43.4}, "agreement": "The 5 values agree on its sign. They span 5 kJ/mol, or 11% of ωB97M-V's.", "its_parts_kJ_per_mol": {"ωB97M-V electronic energy": -48.9, "spin–orbit shift": 0.0, "PBE0-D3(BJ) zero-point energy": 6.1, "heating to 298 K": -3.2}, "PBE0-D3(BJ)_entropy_at_298_K_J_per_mol_K": 12, "ωB97M-V_Gibbs_energy_at_1_bar_kJ_per_mol": {"298 K": -50, "500 K": -53, "700 K": -56}, "D3(BJ)_dispersion's_part_of_PBE0's_value_kJ_per_mol": 6.7}, "barrier": {"path": "One step, in the reactant's spin, in which one molecule of the co-reactant binds to the centre, and passes a hydrogen to the leaving ligand's donor atom. No other mechanism was searched, and one may be faster. Any complex of the two reactants isn't calculated here. Where a Lewis acid meets a base such as NH3 or H2O, the barrier from their complex can be higher by 100 kJ/mol or more.", "search": "It's the lowest found in 16 tries with the learned potential OrbMol-v2, refined in PBE0-D3(BJ). Only the potential's own saddle, which lies close by, was followed downhill to both sides.", "check_against_measurements": "This kind of step is unchecked, as the check had no such case. A check on 9 measured activation energies (of β-hydride elimination from alkyls of B, Al and Ga, and of the decay of SiH4, Si2H6 and GeH4) missed its marks, as only 5 gave a saddle in PBE0. With ωB97M-V added for such saddles, 9 of the same cases give one, and ωB97M-V is off by a mean of 10 kJ/mol (6.3%), and most on Si2H6, whose saddle lies under its products. Its changes between like molecules are 83% off, and too few are clear for a verdict.", "from_the_separate_reactants_to_the_saddle_without_tunnelling": {"enthalpy_at_298_K_kJ_per_mol": {"ωB97M-V": 65.9, "PBE0-D3(BJ)": 67.5, "r²SCAN-D4": 59.9, "ωB97M(2)": 71.4, "CCSD(T)": 76.1}, "agreement": "The 5 values agree on its sign. They span 16 kJ/mol, or 24% of ωB97M-V's.", "its_parts_kJ_per_mol": {"ωB97M-V electronic energy": 64.3, "spin–orbit shift": 0.0, "PBE0-D3(BJ) zero-point energy": 8.1, "heating to 298 K": -6.5}, "PBE0-D3(BJ)_entropy_at_298_K_J_per_mol_K": -151, "ωB97M-V_Gibbs_energy_at_1_bar_kJ_per_mol": {"298 K": 111, "500 K": 142, "700 K": 174}, "D3(BJ)_dispersion's_part_of_PBE0's_value_kJ_per_mol": -6.3}, "saddle_in_PBE0-D3(BJ)": {"imaginary_wavenumber_cm⁻¹": 338, "breaking": [{"bond": "F–H", "length_Å": 1.346, "order": 0.22}, {"bond": "Si–O", "length_Å": 1.869, "order": 0.48}], "forming": [{"bond": "O–H", "length_Å": 1.049, "order": 0.57}, {"bond": "Si–F", "length_Å": 2.007, "order": 0.27}], "moving_hydrogen's_intrinsic_charge_e": 0.42, "centre's_intrinsic_charge_e": 1.4, "atoms_Å": "Si 0.000 0.000 0.000; C 1.348 -0.094 -1.289; H 2.337 -0.070 -0.835; H 1.249 0.720 -2.010; H 1.269 -1.032 -1.847; C 0.096 1.198 1.423; H 1.093 1.218 1.861; H -0.601 0.885 2.205; H -0.191 2.203 1.108; C -1.469 0.663 -1.008; H -2.399 0.689 -0.433; H -1.655 0.109 -1.932; H -1.243 1.692 -1.303; C -1.507 -2.451 -0.540; O -0.905 -1.583 0.411; H -2.363 -1.941 -0.974; H -1.842 -3.348 -0.022; H -0.803 -2.721 -1.329; F 1.139 -1.233 1.099; H -0.013 -1.891 0.868"}}, "rates": {"method": "Transition-state theory for this one path, with no tunnelling or recrossing, for a free precursor molecule in 100 Pa of the co-reactant. It's capped where the step or its reverse would outrun the collisions of hard spheres 5 Å across. Where the two bind by over about 90 kJ/mol, most of the precursor can be held as their complex, and reacts more slowly than this. It's the forward rate alone, in the high-pressure limit, so a small molecule at a reactor's pressure can be far slower, and a surface far faster. The rates aren't checked against measurements, and an error of 10 kJ/mol changes one 8-fold at 300 °C. The methods share their entropies, whose error can be tenfold too, and isn't in the spread.", "200 °C": {"log10_of_the_rate_per_s": {"ωB97M-V": -5.2, "PBE0-D3(BJ)": -5.4, "r²SCAN-D4": -4.6, "ωB97M(2)": -5.8, "CCSD(T)": -6.3}, "spread_across_methods_in_powers_of_ten": 1.8, "in_ωB97M-V": {"set_by": "the saddle", "ΔH_kJ_per_mol": 64, "log10_of_the_prefactor_of_exp(−ΔH/RT)_per_s": 1.9}}, "300 °C": {"log10_of_the_rate_per_s": {"ωB97M-V": -3.9, "PBE0-D3(BJ)": -4.1, "r²SCAN-D4": -3.4, "ωB97M(2)": -4.4, "CCSD(T)": -4.8}, "spread_across_methods_in_powers_of_ten": 1.5, "in_ωB97M-V": {"set_by": "the saddle", "ΔH_kJ_per_mol": 64, "log10_of_the_prefactor_of_exp(−ΔH/RT)_per_s": 1.9}}, "400 °C": {"log10_of_the_rate_per_s": {"ωB97M-V": -3.0, "PBE0-D3(BJ)": -3.1, "r²SCAN-D4": -2.5, "ωB97M(2)": -3.4, "CCSD(T)": -3.8}, "spread_across_methods_in_powers_of_ten": 1.3, "in_ωB97M-V": {"set_by": "the saddle", "ΔH_kJ_per_mol": 64, "log10_of_the_prefactor_of_exp(−ΔH/RT)_per_s": 1.9}}}, "species": [{"species": "SiMe3(OMe)", "name": "methoxytrimethylsilane", "formula": "C4H12OSi", "spin": "singlet", "starts_relaxed": {"by the learned potential": 24, "by DFT, until clearly higher": 1}, "in_PBE0-D3(BJ)": {"bonds_to_the_centre": [{"ligand": "Me", "count": 2, "distances_Å": {"Si–C": 1.871}, "bond_order": 0.85, "relaxed_force_constant_N_per_m": 284, "ligand's_intrinsic_charge_e": -0.32}, {"ligand": "Me", "count": 1, "distances_Å": {"Si–C": 1.861}, "bond_order": 0.89, "relaxed_force_constant_N_per_m": 298, "ligand's_intrinsic_charge_e": -0.3}, {"ligand": "OMe", "count": 1, "distances_Å": {"Si–O": 1.656}, "bond_order": 0.77, "relaxed_force_constant_N_per_m": 433, "ligand's_intrinsic_charge_e": -0.47}], "angles_degrees": {"C–Si–C": [109, 111], "C–Si–O": [105, 110]}, "centre's_charge_e": {"intrinsic": 1.39, "Bader": 2.96}, "dipole_moment_D": 1.01, "highest_filled_level_eV": -7.61, "orbital_gap_eV": 7.37, "zero_point_energy_kJ_per_mol": 401.6, "entropy_at_298_K_J_per_mol_K": 405, "strongest_harmonic_infrared_bands_[cm⁻¹,km/mol]": [[860, 217], [887, 164], [1150, 191], [1214, 81], [1273, 102]], "atoms_Å": "Si 0.000 0.000 0.000; C 1.612 0.028 -0.948; H 2.396 -0.507 -0.406; H 1.951 1.056 -1.100; H 1.510 -0.431 -1.934; C 0.201 0.757 1.688; H 0.955 0.220 2.266; H -0.738 0.722 2.243; H 0.512 1.802 1.614; C -1.314 0.892 -0.988; H -2.275 0.872 -0.471; H -1.452 0.443 -1.975; H -1.037 1.938 -1.142; C -0.726 -2.484 -0.745; O -0.466 -1.564 0.281; H -1.550 -2.156 -1.389; H -1.007 -3.437 -0.294; H 0.155 -2.653 -1.375"}}, {"species": "HF", "name": "hydrogen fluoride", "formula": "HF", "smiles": "F", "spin": "singlet"}, {"species": "SiMe3F", "name": "fluorotrimethylsilane", "formula": "C3H9FSi", "spin": "singlet", "starts_relaxed": {"by the learned potential": 16, "by DFT, until clearly higher": 1}, "in_PBE0-D3(BJ)": {"bonds_to_the_centre": [{"ligand": "Me", "count": 3, "distances_Å": {"Si–C": 1.86}, "bond_order": 0.87, "relaxed_force_constant_N_per_m": 297, "ligand's_intrinsic_charge_e": -0.3}, {"ligand": "F", "count": 1, "distances_Å": {"Si–F": 1.615}, "bond_order": 0.65, "relaxed_force_constant_N_per_m": 473, "ligand's_intrinsic_charge_e": -0.57}], "angles_degrees": {"C–Si–C": [112], "C–Si–F": [107]}, "centre's_charge_e": {"intrinsic": 1.48, "Bader": 2.98}, "dipole_moment_D": 1.84, "highest_filled_level_eV": -8.59, "orbital_gap_eV": 8.31, "zero_point_energy_kJ_per_mol": 297.4, "entropy_at_298_K_J_per_mol_K": 352, "strongest_harmonic_infrared_bands_[cm⁻¹,km/mol]": [[767, 56], [867, 258], [913, 175], [1279, 124], [3134, 46]], "atoms_Å": "Si 0.000 0.000 0.000; C 0.758 -0.578 -1.597; H 1.051 0.270 -2.221; H 0.049 -1.184 -2.166; H 1.647 -1.185 -1.412; C -0.429 -1.427 1.113; H 0.450 -2.041 1.320; H -0.827 -1.074 2.066; H -1.184 -2.067 0.650; C -1.467 1.104 -0.296; H -1.873 1.477 0.646; H -2.263 0.562 -0.813; H -1.193 1.964 -0.910; F 1.115 0.883 0.765"}}, {"species": "MeOH", "name": "methanol", "formula": "CH4O", "smiles": "CO", "spin": "singlet"}], "run_times": ["search over shapes, conformers and spins, with the learned potential OrbMol-v2, 4 runs (2 to 18 atoms): 10 to 42 s each on 4 vCPUs (AMD EPYC).", "PBE0-D3(BJ) relaxations and vibrations, in the DFT code (18 atoms): 28 s on 8 vCPUs (AMD EPYC).", "single points in four functionals, with PBE0's charges and bond orders, in the DFT code, 2 runs (18 to 20 atoms): 45 to 46 s each on 8 vCPUs (AMD EPYC).", "PBE0-D3(BJ) relaxations and vibrations, in the DFT code, 3 runs (2 to 14 atoms): 4 to 35 s each on 4 vCPUs (AMD EPYC).", "single points in four functionals, with PBE0's charges and bond orders, in the DFT code, 3 runs (2 to 14 atoms): 9 to 53 s each on 4 vCPUs (AMD EPYC).", "CCSD(T) in a triple-zeta basis, and MP2 in a quadruple-zeta one, in the DFT code, 3 runs (14 to 20 atoms): 22 to 184 s each on 16 vCPUs (AMD EPYC).", "CCSD(T) in a triple-zeta basis, and MP2 in a quadruple-zeta one, in the DFT code, 2 runs (2 to 6 atoms): 3 to 5 s each on 4 vCPUs (AMD EPYC).", "search for the saddle point, with the learned potential OrbMol-v2 (20 atoms): 323 s on 4 vCPUs (AMD EPYC).", "PBE0-D3(BJ) saddle search and vibrations, in the DFT code (20 atoms): 48 s on 8 vCPUs (AMD EPYC)."]}